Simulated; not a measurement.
{"formula": "Li2PdTeO6", "space_group": "R3", "property": "relaxed structure and formation energy", "method": {"name": "r²SCAN", "program": "dft", "known_error": "On oxides and halides in our tests, it missed measured formation enthalpies by 0.07 eV per atom and volumes by 1% on average. Its competing phases and elements may have used any of our builds. Put on one zero, their energies agreed within 0.13 meV per atom in nine of ten, but about one magnetic run in fifty ended in another state."}, "notes": ["A learned potential took the relaxation's first steps, and DFT finished it. No distortion of lower symmetry was looked for, except any that an order of spins or orbitals brings, so the crystal may be unstable against one.", "The values with spin–orbit coupling rest on a further run, with no atom moved. All the others leave it out.", "The hull is built from a list of measured and predicted phases of these elements, in the same method. Most of those were relaxed by a learned potential and then loosely by DFT, which in a few left the potential's cell as it was.", "In our tests the cohesive energies of 22 transition metals missed by 0.4 eV per atom on average, and a compound carries its elements' errors in proportion.", "A label such as Li1 counts that element's sites, in the structure's order.", "The formation energy is relative to bcc Li, fcc Pd (ferromagnetic in r²SCAN, unlike the real metal; the moments lower that metal by about 10 meV per Pd atom), trigonal Te and O₂ molecules.", "In our tests on compounds of Rh, Ir, Pd, Pt or Au with oxygen or a halogen, the gap in r²SCAN was typically 30 to 50% narrower than HSE06's, which may itself be too wide."], "structure": {"cell": {"a": 5.124, "c": 14.273}, "sites": [["Li", "3a", 0, 0, 0], ["Li", "3a", 0, 0, 0.2597], ["Pd", "3a", 0, 0, 0.4658], ["Te", "3a", 0, 0, 0.79], ["O", "9b", 0.0013, 0.6385, 0.0517], ["O", "9b", 0.0371, 0.3531, 0.5373]], "relaxed_in": "r²SCAN", "before_relaxation": {"source": "a calculated one, made by putting other elements into a structure from the Materials Project or the Crystallography Open Database and relaxing it with the learned potential PET-OMat", "space_group": "R3", "cell": {"a": 5.189, "c": 14.553}, "sites": [["Li", "3a", 0, 0, 0], ["Li", "3a", 0, 0, 0.2513], ["Pd", "3a", 0, 0, 0.4612], ["Te", "3a", 0, 0, 0.7864], ["O", "9b", 0.0026, 0.6401, 0.0484], ["O", "9b", 0.0364, 0.3503, 0.5327]]}}, "values": {"formation_energy_eV_per_atom": -1.342, "energy_above_hull_meV_per_atom": 0, "cohesive_energy_eV_per_atom": 4.0, "band_gap_eV": 2.34, "gap_is_direct": true, "least_direct_gap_eV": 2.34, "density_g_per_cm3": 5.28, "volume_Å3_per_atom": 10.82, "magnetic_order": "none", "formation_energy_with_spin_orbit_eV_per_atom": -1.337, "band_gap_with_spin_orbit_eV": 2.32, "least_direct_gap_with_spin_orbit_eV": 2.32, "dimensions_of_bonding": 3, "is_polar": true, "nearest_neighbours_Å": {"Te–O": 1.94, "Li–O": 2.0, "Pd–O": 2.0}, "neighbours": {"Li1": "6 O (3 at 2.00 and 3 at 2.42 Å) [LiO₆ octahedron, uneven bonds, angles 68 to 107°]", "Li2": "6 O (3 at 2.01 and 3 at 2.42 Å) [LiO₆ octahedron, uneven bonds, angles 71 to 105°]", "Pd": "6 O at 2.00 Å [PdO₆ octahedron, angles 81 to 96°]", "Te": "6 O at 1.94 Å [TeO₆ octahedron, angles 84 to 95°]", "O1": "1 Te at 1.94 Å, 2 Li at 2.00 and 2.42 Å and 1 Pd at 2.00 Å", "O2": "1 Te at 1.94 Å, 1 Pd at 2.00 Å and 2 Li at 2.01 and 2.42 Å"}, "shortest_distances_of_other_pairs_Å": {"Li–Pd": 2.94, "Li–Li": 3.14}, "lowest_mixture_of_other_formulas": [{"formula": "Li2TeO4", "space_group": "P4_122", "share_of_atoms": 0.7, "formation_energy_eV_per_atom": -1.68, "structure_is_from": "the Materials Project"}, {"formula": "PdO2", "space_group": "Pnnm", "share_of_atoms": 0.3, "formation_energy_eV_per_atom": -0.449, "structure_is_by_analogy": true}], "energy_above_that_mixture_meV_per_atom": -31}, "notes_on_the_results": {"notes": ["Through its 6 O, Li1 shares a face with 1 Te, edges with 3 Li, and corners with 6 Pd and 3 Te. Through its 6 O, Li2 shares a face with 1 Pd, edges with 3 Li, and corners with 3 Pd and 6 Te. Through its 6 O, Pd shares a face with 1 Li, edges with 3 Te, and corners with 9 Li. Through its 6 O, Te shares a face with 1 Li, edges with 3 Pd, and corners with 9 Li.", "Another structure of this formula, one from OQMD in space group Pnn2, lies 5 meV per atom above the crystal, which counts as a tie, and its volume is about 4% smaller.", "The relaxed crystal is itself among the listed phases, one from our own calculations.", "No moments survive from a start with parallel spins.", "The band gap is direct, at a point near k = (0.51, −0.23, 0.72). Here k is in the reciprocal axes of the conventional cell."]}, "run_times": {"relaxation_and_ground_state": ["The learned potential PET-MAD, first guess at the structure, which DFT may not use (10 atoms): 9 s on 4 vCPUs (AMD EPYC).", "r²SCAN single point, 3 runs (10 atoms): from 8 s (4×4×4 k-mesh) to 26 s (432 k-points) on 4 vCPUs, summing to 43 s.", "r²SCAN relaxation (10 atoms, 98 k-points, 6 steps): 11 s on 4 vCPUs (AMD EPYC).", "r²SCAN single point with band energies, 3 runs (10 atoms, 98 k-points): from 6 s (bands at 17 k-points) to 16 s (bands at 30 k-points) on 4 vCPUs, summing to 36 s.", "r²SCAN+SOC single point with band energies (10 atoms, 4×4×4 k-mesh, bands at 13 k-points): 11 s on 4 vCPUs (AMD EPYC).", "Together these used 7.3 vCPU-minutes."]}}